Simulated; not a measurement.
{"formula": "WO3", "space_group": "P4/nmm", "property": "vacancy", "of": {"defect": "W vacancy", "charge": 0}, "method": {"name": "r²SCAN supercell, relaxed in a fixed cell", "program": "dft", "known_error": "In 25 pure metals the vacancy's energy was 0.3 eV from the measured one on average and up to 1.1 eV off, and five vacancies other than O's in compounds with a gap were 0.2 to 1.1 eV too low; no alloy or metallic compound was checked, and of magnetic compounds only two oxides, whose O vacancies were 0.3 and 0.9 eV too high."}, "notes": ["Those differ slightly, which adds to the error of any difference between the runs, and can by itself fail a check.", "Only the neutral defect was calculated, though in a crystal with a gap a charged one may cost less.", "The values leave out spin–orbit coupling.", "The remaining notes are on the crystal's structure and ground state.", "A real form can lie above another if it is made at high pressure or temperature. DFT can also misrank two forms, as r²SCAN puts rutile above anatase, and hcp Co above bcc."], "caution": "Some of these results are doubtful; see the notes after them.", "structure": {"origin_choice": 2, "cell": {"a": 5.3, "c": 3.97}, "sites": [["W", "2c", 0.25, 0.25, 0.0702], ["O", "2c", 0.25, 0.25, 0.5083], ["O", "4d", 0, 0, 0]], "relaxed_in": "r²SCAN", "starting_structure": "a calculated one from the Materials Project"}, "values": {"formation_energy_with_its_atom_put_in_its_element_eV": null, "element_as": null, "change_of_net_moment_muB": null}, "ground_state": {"method": "r²SCAN", "program": "dft", "energy_above_hull_meV_per_atom": 10, "magnetic_order": "none"}, "notes_on_the_results": {"notes": ["Another defect let the crystal relax to a form that is 6 meV per atom lower, so the crystal is unstable at 0 K.", "Its energy isn't settled. Of the 27 atoms over 5.1 Å away, it moves 1 by more than the 0.5 Å that is allowed. The largest such move is W's 0.68 Å, so the supercell may be too small for it, or the crystal unstable. In a supercell of 64 atoms that repeats every 10.6 Å, the calculation gave 13.85 eV for the vacancy, against bcc W (space group Im-3m). The vacancy is set against the supercell relaxed without it, which lies 0.05 eV under the undistorted crystal. The cell's net moment changed by 2.00 μB. A lone vacancy's energy in this crystal may be very different, so nothing here counts as a value. A learned potential (PET-OMat) finds the crystal itself ready to distort, as DFT does, so DFT started from the undistorted crystal. There was no general search for other minima, and one may be lower. Six further starting structures for DFT had a new bond or two between the vacancy's anions. One of those gave the lowest form. Its lead over the other forms may include the crystal's own gain.", "The remaining notes are on the crystal's structure and ground state.", "The crystal lies 10 meV per atom above another structure of this formula, a measured one (COD 2106293) in space group P-1.", "At its size, the gap in r²SCAN is typically 20 to 40% too narrow, by our tests, and can be under half the real one."]}, "run_times": {"this_property": ["The learned potential PET-OMat, relaxations of a supercell with a vacancy (63 atoms, 1 defect position): 82 s on 16 vCPUs (Intel Xeon).", "r²SCAN relaxation in a fixed cell, 13 runs (16 k-points): from 44 s (63 atoms, 10 steps) to 5.7 min (63 atoms, spin-polarised, 18 steps) on 16 vCPUs (AMD EPYC), summing to 29 min.", "r²SCAN single point, 15 runs: from 43 s (63 atoms, 16 k-points, spin-polarised) to 3.5 min (63 atoms, 75 k-points, spin-polarised) on 16 vCPUs, summing to 18 min.", "r²SCAN single point, 2 runs (8 atoms): 4 s (128 k-points) and 7 s (600 k-points) on 4 vCPUs (AMD EPYC).", "r²SCAN single point, 3 runs (63 atoms, 16 k-points, spin-polarised): 2.6 to 6.2 min each on 16 vCPUs, summing to 12 min.", "Together these used 16 vCPU-hours.", "Its runs, timed or not, include those on the perfect crystal, but not any shared ones behind its element's energy."]}}